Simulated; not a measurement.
{"formula": "C12H15Cl2NO2S", "space_group": "Cc", "property": "effective masses", "method": {"name": "r²SCAN+rVV10 without spin–orbit coupling or phonons, as the bare bands' conductivity masses, averaged over each edge's carriers at 300 K", "program": "The DFT code and BoltzTraP2 26.3.1"}, "notes": ["A carrier's mass is the harmonic mean over directions.", "The distance to the next band is the least at one k-point, among the states within 0.1 eV of the edge.", "A density-of-states mass gives the effective density of states at 300 K, and can lie under the conductivity mass where a band isn't parabolic.", "Values are capped at 50 mₑ. A heavier mass is only rough, and the interpolation's noise can make it far too light.", "Coordinates of k are in the reciprocal axes of the conventional cell.", "The remaining notes are on the crystal's structure and ground state.", "In a crystal of molecules, the gap in r²SCAN+rVV10 was typically 35 to 45% narrower than by G₀W₀ in our tests."], "structure": {"cell": {"a": 17.308, "b": 10.327, "c": 8.165, "beta": 112.45}, "sites": [["C", "4a", 0, 0.0558, 0], ["C", "4a", 0.0233, 0.2337, 0.2254], ["C", "4a", 0.0802, 0.0954, 0.9768], ["C", "4a", 0.1052, 0.2692, 0.2061], ["C", "4a", 0.1426, 0.153, 0.148], ["C", "4a", 0.2077, 0.3142, 0.8427], ["C", "4a", 0.2136, 0.2214, 0.7253], ["C", "4a", 0.2794, 0.352, 0.9837], ["C", "4a", 0.2906, 0.1675, 0.7483], ["C", "4a", 0.3566, 0.2984, 1.0096], ["C", "4a", 0.3625, 0.2056, 0.8912], ["C", "4a", 0.4609, 0.3286, 0.5568], ["H", "4a", 0.0145, -0.0209, 0.1004], ["H", "4a", 0.0365, 0.1666, 0.3365], ["H", "4a", 0.0654, 0.1667, 0.8696], ["H", "4a", 0.092, 0.3465, 0.1069], ["H", "4a", 0.1083, 0.0123, 0.9372], ["H", "4a", 0.1489, 0.3093, 0.3313], ["H", "4a", 0.1603, 0.0787, 0.2516], ["H", "4a", 0.1475, 0.3564, 0.8227], ["H", "4a", 0.1578, 0.1918, 0.615], ["H", "4a", 0.2003, 0.1813, 0.1329], ["H", "4a", 0.4123, 0.3267, 0.1209], ["H", "4a", 0.4046, 0.3577, 0.5782], ["H", "4a", 0.4418, 0.2554, 0.4516], ["H", "4a", 0.4545, 0.4855, 0.3775], ["H", "4a", 0.4647, 0.0816, 0.6728], ["O", "4a", 0.0197, 0.2943, 0.583], ["O", "4a", 0.4508, -0.0036, 0.9551], ["N", "4a", 0.4886, 0.1485, 0.7712], ["S", "4a", 0.4621, 0.1334, 0.9367], ["Cl", "4a", 0.2718, 0.4672, 0.131], ["Cl", "4a", 0.2952, 0.055, 0.5957]], "relaxed_in": "r²SCAN+rVV10", "starting_structure": "a measured one from the Crystallography Open Database"}, "values": {"electron_mass_mₑ": 28, "electron_masses_by_direction_mₑ": {"along c": 17, "along b": 26, "normal to the bc plane": "over 50"}, "electron_density_of_states_mass_mₑ": 13, "effective_density_of_conduction_states_at_300_K_per_cm3": 1.1e+21, "conduction_bottom_at": "Γ", "distance_to_the_next_conduction_band_eV": 0.0, "hole_mass_mₑ": 13, "hole_masses_by_direction_mₑ": {"at 17° from a": 9.6, "along b": 9.6, "at 17° from the normal to the ab plane": "over 50"}, "hole_density_of_states_mass_mₑ": 13, "effective_density_of_valence_states_at_300_K_per_cm3": 1.1e+21, "valence_top_at": "near k = (0, 0.38, 0)", "distance_to_the_next_valence_band_eV": 0.0}, "ground_state": {"method": "r²SCAN+rVV10", "program": "dft", "energy_above_hull_meV_per_atom": 223, "magnetic_order": "none"}, "notes_on_the_results": {"notes": ["Electrons, whose edge lies at Γ: 17.0 mₑ along c, 25.5 along b and 130 normal to the bc plane, with a harmonic mean of 28.4. Their density-of-states mass, with all bands and valleys, is 12.6 mₑ. At the edge's own wavevector, the next band lies 0.09 eV higher. Among the states within 0.1 eV of the edge, that vertical distance falls to zero.", "Holes, whose edge lies at a point near k = (0, 0.38, 0): 9.58 mₑ at 17° from a, 9.59 along b and 72 at 17° from the normal to the ab plane, with a harmonic mean of 13.5. Their density-of-states mass, with all bands and valleys, is 12.8 mₑ. At the edge's own wavevector, the next band lies 0.18 eV lower. Among the states within 0.1 eV of the edge, that vertical distance falls to zero.", "The remaining notes are on the crystal's structure and ground state.", "Its volume ends 6% smaller than in the measured structure from which it began. The calculation leaves out thermal and zero-point expansion."], "on_the_method": {"known_error": "We have no test on crystals of molecules or on bands as narrow as its electrons' and holes', whose masses depend strongly on the functional, and whose real carriers often hop as small polarons."}}, "run_times": {"this_property": ["r²SCAN+rVV10 single point with band energies, 5 runs (66 atoms, 24 k-points): from 21 s (bands at 27 k-points) to 2.0 min (bands at 320 k-points) on 16 vCPUs (AMD EPYC), summing to 6.5 min.", "BoltzTraP2, band interpolation and Boltzmann transport (66 atoms, 8 bands, 316 irreducible k-points): 8 s on 4 vCPUs (AMD EPYC).", "Together these used 1.7 vCPU-hours."]}}